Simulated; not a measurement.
{"formula": "Na2Mn(CO3)(PO4)", "space_group": "P2_1/m", "property": "effective masses", "method": {"name": "r²SCAN+U without spin–orbit coupling or phonons, as the bare bands' conductivity masses, averaged over each edge's carriers at 300 K", "program": "The DFT code and BoltzTraP2 26.3.1"}, "notes": ["A carrier's mass is the harmonic mean over directions.", "The distance to the next band is the least at one k-point, among the states within 0.1 eV of the edge.", "A density-of-states mass is that of one band with both spins which would hold as many carriers.", "The moments are held in their order, which a real crystal may have lost at 300 K. Another order, even of nearly the same energy, can halve or double a heavy mass.", "Values are capped at 50 mₑ. A heavier mass is only rough, and the interpolation's noise can make it far too light.", "These masses can depend strongly on the U, and with the same U two codes differed by a quarter in one of our tests. Real carriers in such a crystal may hop as small polarons, which are left out.", "Coordinates of k are in the reciprocal axes of the conventional cell.", "The remaining notes are on the crystal's structure and ground state.", "In our tests on oxides, the gap in r²SCAN with a U missed measured ones by 0.5 eV on average, and was about as often too wide as too narrow.", "r²SCAN+U can choose the wrong magnetic order, or give one to a crystal that really has none."], "caution": "Some of these results are doubtful; see the notes after them.", "values": {"electron_mass_mₑ": 2.2, "electron_masses_by_direction_mₑ": {"along b": 0.8, "at 7° from c": 15, "at 7° from the normal to the bc plane": 19}, "electron_density_of_states_mass_mₑ": 3.1, "effective_density_of_conduction_states_at_300_K_per_cm3": 1.4e+20, "conduction_bottom_at": "Γ", "distance_to_the_next_conduction_band_of_its_spin_eV": 0.19, "distance_to_the_conduction_bottom_of_the_other_spin_eV": 2.49, "hole_mass_mₑ": 4.2, "hole_masses_by_direction_mₑ": {"along b": 1.6, "along a": 11, "along c": "over 50"}, "hole_density_of_states_mass_mₑ": 5.9, "effective_density_of_valence_states_at_300_K_per_cm3": 3.6e+20, "valence_top_at": "zone-boundary point k = (0, 0.5, 0.5)", "distance_to_the_next_valence_band_of_its_spin_eV": 0.0, "distance_to_the_valence_top_of_the_other_spin_eV": 0.98}, "structure": {"cell": {"a": 5.185, "b": 6.462, "c": 8.968, "beta": 90.37}, "sites": [["Na", "4f", 0.2257, 0.0057, 0.2679], ["Mn", "2e", 0.2292, 0.25, 0.857], ["C", "2e", 0.2892, 0.25, 0.5793], ["P", "2e", 0.6999, 0.25, 0.072], ["O", "2e", 0.0753, 0.25, 0.66], ["O", "2e", 0.2774, 0.25, 0.441], ["O", "2e", 0.3985, 0.25, 0.0499], ["O", "2e", 0.4946, 0.25, 0.6592], ["O", "2e", 0.8283, 0.25, 0.9192], ["O", "4f", 0.2246, 0.5582, 0.8367]], "relaxed_in": "r²SCAN+U (U = 1.7 eV on Mn)", "starting_structure": "a calculated one from the Materials Project"}, "ground_state": {"method": "r²SCAN+U", "program": "dft", "energy_above_hull_meV_per_atom": 0, "magnetic_order": "ferromagnetic", "kind_of_order_is_decided_in_this_method": false}, "notes_on_the_results": {"notes": ["Holes, whose edge lies at the zone-boundary point k = (0, 0.5, 0.5): 1.63 mₑ along b, 11.0 along a and 120 along c, with a harmonic mean of 4.20. Their density-of-states mass, that of one band with both spins which would hold as many carriers as all their valleys do, is 5.91 mₑ. Two bands of one spin meet at the edge, to within 5 meV. The other spin's edge lies about 0.98 eV lower.", "The gap of these bands, 1.00 eV, is well under HSE06's, 2.34, but HSE06 can overstate the gaps of such compounds, so either may be the nearer.", "The remaining notes are on the crystal's structure and ground state.", "The magnetic order is undecided, since the lowest states are too close to rank with confidence."], "on_the_method": {"known_error": "We have no test on magnets or on bands as narrow as its holes', whose masses depend strongly on the functional and the U, and whose real carriers often hop as small polarons."}}, "run_times": {"this_property": ["r²SCAN+U single point with band energies, 6 runs (24 atoms, 140 k-points, spin-polarised): from 22 s (bands at 57 k-points) to 75 s (bands at 287 k-points) on 16 vCPUs, summing to 4.7 min.", "BoltzTraP2, band interpolation and Boltzmann transport (24 atoms, 4 bands, 562 irreducible k-points): 5 s on 4 vCPUs (AMD EPYC).", "Together these used 76 vCPU-minutes."]}}